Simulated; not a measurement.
{"formula": "SrI2", "space_group": "Pbca", "property": "spin–orbit splittings at the band edges", "method": {"name": "r²SCAN with spin–orbit coupling", "program": "dft", "known_error": "In our tests on 11 semiconductors with no atom heavier than tellurium, r²SCAN's split-off energies were typically 5% under the measured ones (in Carrier and Wei, arXiv:cond-mat/0403409), while its gaps are usually too narrow, and its spin splittings have had only one test against measurement (Sakano et al., arXiv:1205.3005)."}, "notes": ["The bands, and so the gap, were made self-consistent with spin–orbit coupling, with no atom moved.", "The crystal has an inversion, which with time reversal keeps every level twofold, so no band's spins are split.", "Coordinates of k are in the reciprocal axes of the conventional cell.", "The remaining notes are on the crystal's structure and ground state.", "The gap of a halide in r²SCAN+rVV10 is typically 25 to 35% too narrow, by our tests.", "With spin–orbit coupling a gap in r²SCAN+rVV10 is usually too narrow, so it needn't be nearer the real one than the gap without."], "caution": "The crystal's structure or ground state is in some doubt; see the notes after the results.", "structure": {"cell": {"a": 7.89, "b": 15.143, "c": 8.273}, "sites": [["Sr", "8c", 0.222, 0.109, 0.0521], ["I", "8c", 0.0069, 0.0365, 0.7298], ["I", "8c", 0.168, 0.7008, 0.3962]], "relaxed_in": "r²SCAN+rVV10", "starting_structure": "a measured one from the Crystallography Open Database"}, "values": {"r²SCAN_gap_without_the_coupling_eV": 4.47, "r²SCAN_gap_with_the_coupling_eV": 4.15, "valence_top_at": "Γ", "conduction_bottom_at": "near k = (0, 0, 0.29)", "valence_spin_splitting_meV": 0, "valence_spin_splitting_coefficient_α_eV_Å": 0, "conduction_spin_splitting_meV": 0, "conduction_spin_splitting_coefficient_α_eV_Å": 0}, "ground_state": {"method": "r²SCAN+rVV10", "program": "dft", "energy_above_hull_meV_per_atom": 0, "magnetic_order": "none"}, "notes_on_the_results": {"notes": ["Without the coupling, neither edge is a threefold level that lies clear of the other bands, so no split-off energy is given.", "The remaining notes are on the crystal's structure and ground state.", "The ground state's band edges weren't searched for again with spin–orbit coupling, so its gap with that may be too wide."]}, "run_times": {"this_property": ["r²SCAN single point, 2 runs (24 atoms): 23 s (12 k-points) and 47 s (48 k-points) on 4 vCPUs.", "r²SCAN single point with band energies, 3 runs (24 atoms, 12 k-points): from 20 s (bands at 8 k-points) to 89 s (bands at 51 k-points) on 4 vCPUs, summing to 2.6 min.", "r²SCAN+SOC single point with band energies (24 atoms, 12 k-points, with a search for the band edges over many further k-points): 40 s on 16 vCPUs (AMD EPYC).", "Together these used 26 vCPU-minutes."]}}